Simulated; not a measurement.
{"material": "amorphous SiO₂/largely crystalline HfO₂ with an oxide layer of 75% Ac and 25% Eu", "family": "dipole layers between amorphous silica and largely crystalline hafnia", "design": {"dopant": "Eu", "codopant": "Ac", "share": 75}, "added_cations_1e14_per_cm2": {"Ac": 5.44, "Eu": 1.81}, "method": "Learned potentials made this structure. NEP89 quenched the two films, and PET-MAD relaxed them, and then, with every mass set to 25 u, melted the middle of the stack at 5000 K, held it at 3200 K for 4.5 ps, cooled it to 1400 K in 9 ps and then to 100 K, and relaxed it. r²SCAN in VASP at 420 eV (PAW, Γ point, dipole correction) then relaxed it for up to 12 steps, towards 0.12 eV/Å. Atoms tagged 0 stayed where the potentials put them, and those tagged 2 moved as one body. A threshold shift is the vacuum step of a blank, which is the same stack with a layer of HfO₂, less this stack's. The learned potential is poor for open 4f shells, so it melted Y in place of Eu, and only the DFT relaxation tells the two apart. There Eu is trivalent, with its 4f electrons held in the core, so their levels are left out of the gap. Our DFT code has no PAW file of Eu, Gd or Yb with 4f in the core, so VASP calculated these cells. The undoped ones are our DFT code's.", "check_against_measurements": "This method missed its check: for six elements, differences between mean shifts were 0.32 V off, where 0.25 was allowed and predicting no change gives 0.44. That supports a large change's direction, and not its size. The other quantities are unchecked. No measured shift was compared for Ac. No measured shift was compared for Eu.", "limits": "There is no silicon channel, gate metal or fixed charge, and the layer was put at the interface by hand. The potentials have no explicit long-range electrostatics. PET-MAD's energies favour large dipoles more than r²SCAN's do, so it probably exaggerates differences between layers. The slab's free faces can set its gap. The melt's height is fixed by an assumed volume for each oxide, which the added thickness mostly repeats.", "note": "This is one small glass. Its step scatters from glass to glass by 0.6 to 1.2 V, depending on the layer, so only the mean of many is a prediction. A state's shares are of its weight inside VASP's PAW spheres, and another division would give other shares.", "zero_of_the_shifts": "The blank only adds HfO₂ to HfO₂, which should shift nothing, yet its vacuum step lies 0.26 ± 0.05 V from that of the stack with no layer, for an unknown cause. So the zero of these shifts is unsure by about that much, and those from the blank were mostly more negative than the measured ones.", "threshold_shift_of_all_cells_V": {"mean": -0.591, "standard_error": 0.068, "cells": 127, "mean_from_the_stack_with_no_layer": -0.326}, "r2SCAN": {"vacuum_step_hafnia_less_silica_eV": -0.797, "slab_gap_eV": 4.336, "highest_filled_state_shares": {"Si": 0.0, "O": 0.94, "Hf": 0.06, "Eu": 0.0, "Ac": 0.0}, "lowest_empty_state_shares": {"Si": 0.01, "O": 0.18, "Hf": 0.62, "Eu": 0.11, "Ac": 0.08}, "threshold_shift_V": -1.116, "largest_force_left_eV_per_angstrom": 0.163, "dopants": {"Ac": {"effective_coordination_number": 6.59, "oxygen_bond_angstrom": 2.592, "share_of_its_oxygens_on_Si": 0.45, "share_of_its_oxygens_on_Hf": 0.59}, "Eu": {"effective_coordination_number": 4.41, "oxygen_bond_angstrom": 2.242, "share_of_its_oxygens_on_Si": 0.7, "share_of_its_oxygens_on_Hf": 0.3}}, "Si_O_Si_bridges": 41, "oxygens_on_one_Si": 14, "O_O_bonds": 0}, "structure_from_the_learned_potentials": {"cell_angstrom": [10.5, 10.5, 30.0], "elements": "Si Si O O O O Si Si O Si Si Si O O Si O O O O O Si Si Si O Si Si O O Si Si O Si O O O O O Si Si O O O O O O O O O O O Si O Si O O O Si O O O Si O O O O O O O O Si Si O O O O O O O O Hf Hf O Hf Hf O O Hf O O Hf Hf O O O Hf O O O O O O O Hf O O Hf Hf Hf Hf O O Hf Hf O O O Hf Hf O O O O O O Hf O O Hf Hf O O O O Hf O O Hf O O O Hf O Hf O Eu Ac Ac O O O Ac O Eu Ac O O O O O Ac O Ac O O", "tags": "01010001011101111101010101100000111011110001101110110101101000011001101012222211222222211221121212121111111222211221222111212212121221111122111111111111111111111111", "positions_angstrom": [[0.085, 1.847, 6.408], [1.02, 8.104, 9.397], [5.733, 1.923, 9.071], [0.886, 2.672, 11.808], [9.48, 2.924, 5.777], [9.494, 8.159, 6.348], [8.336, 3.964, 6.404], [1.026, 9.533, 12.174], [6.788, 7.422, 6.119], [3.534, 4.575, 11.13], [6.804, 1.599, 10.256], [0.748, 1.366, 12.696], [6.843, 3.628, 5.83], [3.648, 8.003, 12.467], [4.669, 7.548, 11.297], [8.532, 6.751, 13.434], [3.238, 7.587, 18.721], [7.417, 9.888, 13.132], [8.656, 5.58, 6.3], [5.919, 3.89, 15.64], [0.212, 9.227, 6.7], [0.502, 4.115, 11.175], [4.4, 2.756, 8.676], [10.184, 5.035, 12.256], [8.275, 7.118, 6.78], [8.699, 7.256, 9.922], [0.982, 8.591, 13.468], [4.267, 8.167, 5.337], [3.259, 9.254, 6.087], [3.869, 7.798, 8.456], [1.657, 8.867, 5.976], [5.261, 3.991, 6.09], [5.925, 9.916, 15.463], [8.179, 6.021, 10.874], [5.564, 1.255, 13.823], [4.216, 2.88, 5.466], [8.409, 8.62, 10.784], [6.77, 0.309, 14.359], [5.324, 5.408, 15.85], [3.734, 3.452, 9.986], [1.594, 2.156, 5.859], [10.28, 0.24, 6.212], [2.362, 7.375, 8.883], [4.63, 8.197, 9.814], [2.084, 0.338, 12.54], [8.092, 7.309, 8.4], [8.36, 1.716, 9.689], [1.37, 8.869, 10.781], [6.522, 2.603, 11.445], [3.715, 9.208, 7.658], [8.596, 5.511, 12.376], [6.61, 0.031, 10.722], [5.203, 6.975, 6.016], [7.852, 4.31, 13.142], [8.313, 3.641, 7.985], [6.2, 6.382, 14.836], [7.161, 9.302, 11.607], [0.012, 2.103, 8.01], [10.316, 7.073, 9.748], [4.516, 6.73, 7.456], [3.172, 1.799, 6.136], [5.078, 5.465, 5.391], [3.427, 1.845, 7.747], [1.913, 4.955, 11.083], [10.108, 3.792, 9.889], [3.462, 0.288, 5.58], [4.916, 3.97, 7.703], [8.0, 1.075, 15.083], [0.355, 1.655, 14.201], [9.313, 2.744, 8.878], [7.839, 6.745, 14.936], [0.502, 9.185, 8.318], [0.094, 4.287, 20.009], [4.396, 4.188, 22.85], [1.919, 2.432, 24.608], [4.728, 5.937, 24.662], [9.978, 2.43, 24.662], [1.92, 5.935, 24.609], [7.144, 0.575, 18.306], [2.029, 4.374, 16.632], [3.286, 9.434, 23.135], [7.168, 9.436, 24.606], [5.873, 7.683, 24.236], [0.622, 4.18, 24.237], [4.396, 0.685, 22.851], [1.868, 7.685, 22.649], [0.621, 7.681, 24.236], [8.054, 5.91, 20.84], [7.543, 7.671, 18.742], [0.624, 0.68, 24.238], [8.536, 9.433, 23.135], [3.163, 9.456, 21.015], [8.125, 3.759, 18.657], [9.648, 0.682, 22.85], [1.925, 1.074, 17.64], [7.118, 7.681, 22.649], [1.943, 10.099, 16.101], [1.919, 9.432, 24.608], [2.846, 5.876, 20.879], [7.17, 5.936, 24.609], [0.103, 4.05, 17.32], [8.507, 9.341, 20.901], [7.169, 4.125, 20.505], [10.449, 1.462, 17.11], [8.104, 8.231, 15.493], [2.198, 7.78, 20.51], [1.993, 3.922, 20.412], [3.285, 5.937, 23.135], [5.871, 0.683, 24.237], [4.728, 9.433, 24.662], [7.166, 2.432, 24.607], [2.243, 8.242, 17.106], [10.048, 9.468, 19.311], [9.979, 5.931, 24.66], [1.868, 4.184, 22.652], [3.865, 0.783, 18.512], [8.535, 2.43, 23.136], [8.536, 5.932, 23.135], [4.726, 2.437, 24.663], [9.513, 0.845, 19.641], [2.775, 4.648, 18.597], [0.318, 7.656, 19.935], [9.646, 4.179, 22.851], [8.321, 2.529, 21.01], [3.286, 2.436, 23.135], [7.118, 0.683, 22.651], [1.453, 9.689, 18.647], [5.871, 4.185, 24.238], [9.928, 2.683, 18.868], [7.116, 4.185, 22.652], [3.269, 2.405, 21.028], [1.868, 0.686, 22.65], [9.647, 7.682, 22.848], [6.874, 7.87, 20.59], [9.391, 9.16, 17.535], [5.445, 6.045, 17.33], [7.5, 0.676, 20.372], [1.43, 2.275, 19.199], [4.397, 7.685, 22.848], [9.978, 9.431, 24.662], [4.256, 0.652, 20.456], [5.502, 4.206, 19.396], [4.409, 5.848, 19.038], [5.865, 1.878, 20.28], [5.834, 3.353, 13.264], [3.739, 9.855, 14.248], [5.644, 2.399, 17.697], [6.118, 8.065, 11.833], [5.325, 6.731, 20.488], [3.868, 4.145, 12.646], [9.459, 6.071, 18.301], [5.903, 9.719, 20.45], [7.113, 9.159, 17.253], [9.447, 3.449, 15.207], [8.548, 5.656, 15.91], [3.306, 7.932, 15.476], [3.699, 5.26, 15.57], [10.274, 0.121, 12.156], [2.839, 2.552, 16.592], [2.237, 6.307, 13.787], [4.397, 5.957, 10.954], [9.982, 10.016, 15.298], [1.099, 4.534, 14.867], [1.091, 6.721, 16.827]]}, "structure_after_r2SCAN": {"cell_angstrom": [10.5, 10.5, 30.0], "elements": "Si Si O O O O Si Si O Si Si Si O O Si O O O O O Si Si Si O Si Si O O Si Si O Si O O O O O Si Si O O O O O O O O O O O Si O Si O O O Si O O O Si O O O O O O O O Si Si O O O O O O O O Hf Hf O Hf Hf O O Hf O O Hf Hf O O O Hf O O O O O O O Hf O O Hf Hf Hf Hf O O Hf Hf O O O Hf Hf O O O O O O Hf O O Hf Hf O O O O Hf O O Hf O O O Hf O Hf O Eu Ac Ac O O O Ac O Eu Ac O O O O O Ac O Ac O O", "tags": "01010001011101111101010101100000111011110001101110110101101000011001101012222211222222211221121212121111111222211221222111212212121221111122111111111111111111111111", "positions_angstrom": [[0.085, 1.847, 6.408], [1.017, 8.085, 9.388], [5.733, 1.923, 9.071], [0.973, 2.599, 11.781], [9.48, 2.924, 5.777], [9.494, 8.159, 6.348], [8.336, 3.964, 6.404], [1.081, 9.447, 12.184], [6.788, 7.422, 6.119], [3.569, 4.57, 11.074], [6.821, 1.535, 10.227], [0.834, 1.27, 12.653], [6.843, 3.628, 5.83], [3.668, 7.876, 12.398], [4.713, 7.482, 11.242], [8.626, 6.692, 13.3], [3.542, 7.158, 18.572], [7.463, 9.828, 13.103], [8.656, 5.58, 6.3], [6.277, 3.729, 15.69], [0.212, 9.227, 6.7], [0.578, 4.043, 11.152], [4.4, 2.756, 8.676], [10.274, 4.961, 12.234], [8.275, 7.118, 6.78], [8.729, 7.196, 9.901], [1.058, 8.518, 13.488], [4.267, 8.167, 5.337], [3.259, 9.254, 6.087], [3.869, 7.798, 8.456], [1.657, 8.867, 5.976], [5.261, 3.991, 6.09], [6.054, 9.921, 15.532], [8.234, 5.916, 10.797], [5.62, 1.155, 13.805], [4.216, 2.88, 5.466], [8.462, 8.543, 10.786], [6.865, 0.252, 14.354], [5.573, 5.211, 15.808], [3.731, 3.396, 9.984], [1.594, 2.156, 5.859], [10.28, 0.24, 6.212], [2.362, 7.375, 8.883], [4.662, 8.192, 9.787], [2.164, 0.245, 12.496], [8.092, 7.309, 8.4], [8.362, 1.682, 9.637], [1.385, 8.792, 10.779], [6.553, 2.508, 11.439], [3.715, 9.208, 7.658], [8.683, 5.419, 12.292], [6.667, -0.045, 10.659], [5.203, 6.975, 6.016], [7.947, 4.213, 13.045], [8.313, 3.641, 7.985], [6.393, 6.156, 14.714], [7.211, 9.244, 11.584], [0.012, 2.103, 8.01], [10.337, 7.015, 9.675], [4.516, 6.73, 7.456], [3.172, 1.799, 6.136], [5.078, 5.465, 5.391], [3.427, 1.845, 7.747], [1.951, 4.919, 10.989], [10.124, 3.745, 9.899], [3.462, 0.288, 5.58], [4.916, 3.97, 7.703], [8.085, 1.086, 15.027], [0.439, 1.506, 14.165], [9.313, 2.744, 8.878], [8.0, 6.624, 14.816], [0.502, 9.185, 8.318], [0.472, 3.872, 19.871], [4.77, 3.723, 22.661], [2.294, 1.968, 24.418], [5.103, 5.473, 24.472], [10.353, 1.966, 24.473], [2.294, 5.47, 24.419], [7.56, 0.088, 18.16], [2.285, 3.983, 16.459], [3.66, 8.97, 22.945], [7.543, 8.971, 24.417], [6.248, 7.219, 24.047], [0.996, 3.715, 24.048], [4.77, 0.221, 22.662], [2.243, 7.22, 22.46], [0.996, 7.216, 24.047], [8.385, 5.426, 20.697], [7.84, 7.121, 18.62], [0.999, 0.216, 24.048], [8.911, 8.969, 22.945], [3.571, 9.015, 20.856], [8.477, 3.299, 18.511], [10.023, 0.217, 22.66], [2.273, 0.687, 17.532], [7.493, 7.216, 22.46], [2.151, 9.747, 16.027], [2.294, 8.968, 24.418], [3.212, 5.438, 20.71], [7.544, 5.472, 24.42], [0.398, 3.638, 17.178], [8.856, 8.876, 20.731], [7.493, 3.646, 20.297], [10.772, 1.01, 17.105], [8.147, 8.128, 15.374], [2.57, 7.36, 20.348], [2.352, 3.481, 20.233], [3.659, 5.472, 22.946], [6.246, 0.219, 24.048], [5.102, 8.969, 24.472], [7.541, 1.968, 24.417], [2.526, 7.884, 17.002], [10.438, 9.064, 19.184], [10.354, 5.467, 24.47], [2.243, 3.719, 22.462], [4.22, 0.352, 18.358], [8.91, 1.966, 22.946], [8.91, 5.467, 22.945], [5.1, 1.972, 24.474], [9.858, 0.418, 19.527], [3.103, 4.221, 18.432], [0.692, 7.249, 19.81], [10.02, 3.715, 22.662], [8.675, 2.087, 20.851], [3.66, 1.971, 22.945], [7.493, 0.218, 22.461], [1.84, 9.298, 18.575], [6.245, 3.72, 24.049], [10.284, 2.262, 18.746], [7.49, 3.721, 22.462], [3.658, 1.951, 20.859], [2.243, 0.221, 22.46], [10.021, 7.218, 22.658], [7.22, 7.387, 20.436], [9.756, 8.59, 17.477], [5.669, 5.99, 17.223], [7.878, 0.226, 20.192], [1.769, 1.836, 19.112], [4.772, 7.221, 22.659], [10.353, 8.967, 24.472], [4.647, 0.222, 20.279], [5.88, 3.817, 19.1], [4.72, 5.423, 18.903], [6.252, 1.458, 20.086], [5.858, 3.307, 13.281], [3.857, 9.714, 14.182], [6.052, 1.913, 17.434], [6.152, 8.012, 11.794], [5.646, 6.292, 20.352], [3.89, 4.181, 12.597], [9.821, 5.702, 18.22], [6.278, 9.258, 20.198], [7.099, 8.648, 17.239], [9.548, 3.339, 15.052], [8.816, 5.598, 15.772], [3.661, 7.693, 15.435], [3.981, 4.918, 15.485], [10.34, 0.046, 12.1], [3.085, 2.147, 16.43], [2.373, 6.147, 13.842], [4.48, 5.902, 10.814], [10.1, 9.86, 15.34], [1.349, 4.2, 14.732], [1.501, 6.294, 16.613]]}, "run_times": ["melt and quench of 2 cells with the learned potential PET-MAD, 64 runs (164 atoms): 3,180 to 7,196 s each on 4 vCPUs (AMD EPYC).", "r²SCAN relaxation in VASP, 128 runs (164 atoms): 1,221 to 12,076 s each on 16 vCPUs (AMD EPYC, Intel Xeon).", "HSE06 single point in VASP, 4 runs (164 atoms): 1,514 to 2,201 s each on 16 vCPUs (AMD EPYC)."]}